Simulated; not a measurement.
{"step": "AlH(CH3)2* → Al(CH3)2* + H*", "covered_by": "dmap*, 4 in the cell, or 2.4 a nm²", "abbreviations": {"dmap": "1-dimethylamino-2-propoxide, C5H12NO"}, "face": "NiAl(110)", "about": "Part of a network of reactions for the thermal atomic layer deposition of NiAl on itself. The slab was cut from the crystal at rev-vdW-DF2's lattice (a = 2.881 Å), and is 6.2 Å thick, with its lowest 50% of atoms held and Al and Ni outermost. In rev-vdW-DF2 it had the lowest surface energy of 8 endings of 5 low-index faces that aren't polar, each in its smallest cell, at chemical potentials midway between those of the film's equilibria with its two neighbouring solids. In rev-vdW-DF2's tests of this slab with Cl, CO and an adatom, a finer k-mesh than the energies' moved an energy of adsorption by up to 0.02 eV (1.2%), a wider cell (where the site was the same) by 0.01 eV (1.1%), and more held layers by 0.04 eV (2.9%), where the percentages are of those energies' mean size.", "method": "Plane-wave PAW DFT in our DFT code. rev-vdW-DF2 made the structures and vibrations, from starts that learned potentials proposed, and r²SCAN+rVV10, optB88-vdW and RPBE are single points on those structures. optB88-vdW is close kin to rev-vdW-DF2, so their agreement shows little. RPBE has no dispersion, so it binds large fragments too weakly, to the slab and to each other. A star marks what is adsorbed. Energies are electronic, with no zero-point energy unless they say so. PET-MAD ran with D3 dispersion. The slab is Al56Ni56, with its lowest 56 atoms held, in a cell of 1.64 nm² by 27.5 Å, with a dipole correction. Its k-mesh is 2×2 shifted for structures and 3×3 for energies, which are extrapolated from a Gaussian smearing of 0.2 eV. Each energy had a search for lower electronic states. rev-vdW-DF2's also tested for a magnet, and the other methods have spin only where it found one. In a bond or a structure the slab's atoms are marked (s) and the layer's (l), and z is from the slab's highest atom under the layer alone. Atoms count as bonded within 1.22 times the sum of their covalent radii plus 0.1 Å, and hollows of different stacking aren't told apart. Wavenumbers are with the slab held still, so by the reduced mass the stretch of a bond to one of its atoms is too low, by up to about half where that atom is much the lighter. The layer is held still too, so the stretch of a heavy atom's bond to one of its light atoms can be several times too low. The layer's copies are spectators, and whatever the equation names is added to them. Every structure has that same count, which stay whole on the slab but are arranged anew, and its energy is taken against the layer alone, as its own search arranged it, which needn't be the lowest way. What is added can squeeze the spectators into the rest of a small cell, which can cost more than on a wide face at this coverage. Only a metal atom that is added, bare or in a complex, may bond to spectators, and not if one of its ligands is their like. Any other bond to one counts as another species, and so as another step. Whether such a layer would form, or last at a process's temperature, isn't tested here. Each reactant and product is at its lowest found, in a cell of its own with the whole layer. But AlH(CH3)2* was sought by landing the free molecule, so a lower form may lie behind a barrier. A path may pass through such a form, and the values still count from the given one.", "the_layer_alone_in_rev-vdW-DF2": {"copies_by_their_bonds": {"N to 1 Al; O to 1 Al and 1 Ni": 2, "N to 1 Al; O to 1 Al": 1, "O to 2 Al": 1}}, "search": "The learned potential PET-MAD began 18 scans and 40 guesses with the bonds half made, tried tops in 64 further arrangements of the spectators, and refined the lowest. DFT tried 3 of its lowest paths, and a lower one may exist. Moves between sites, of the spectators too, are taken to be faster than the step.", "known_errors": ["Against 15 barriers of small molecules on Ru, Rh, Ir and NiAl, derived from measurements (three are those of functionals that match molecular beams, one of them RPBE), the mean absolute error was 0.41 eV (46% of the mean size) in rev-vdW-DF2, 0.50 (55%) in r²SCAN+rVV10, 0.35 (39%) in optB88-vdW and 0.16 (18%) in RPBE. On average rev-vdW-DF2 put the 7 from the gas 0.56 eV (77%) too low, the 5 splittings on the surface 0.29 eV (31%) too low and the 3 recombinations 0.28 eV (22%) too high. In rev-vdW-DF2, 29 differences between them of over 0.2 eV (0.87 on average) were 58% off, and 86% had the right sign. So rev-vdW-DF2 missed our pass mark (0.2 eV and 25%, with differences under 50% off and 85% right in sign). RPBE met it. Trends between faces are barely tested. No measured case had a halogen, a precursor or a large ligand, or was on Mo or a silicide.", "In all 26 whole reactions that were checked against tabulated enthalpies (of metal halides, carbonyls and RuO₄), all four methods put the way from the gaseous precursor to the film too far uphill, by a mean 1.6 to 1.9 eV a molecule (47% to 57% of the mean size). Their spread doesn't show this error, and how it's shared among the steps is unknown.", "That check is of clean faces. Among spectators only two values were checked, water's binding among O on Ru and CO's barrier to burning among O on Rh (with 0.44 of a layer, against the measured 0.5), and the mean absolute error was 0.18 eV (20% of the mean size) in rev-vdW-DF2, 0.33 (37%) in r²SCAN+rVV10, 0.18 (21%) in optB88-vdW and 0.27 (30%) in RPBE. These are too few for a pass.", "A lower arrangement may exist. A fragment that is no step's reactant has seldom had such a start.", "Of 161 random states and tops on covered faces, a search twice as long from another seed found one lower by over 0.1 eV for 29 (18%), by 1.12 eV at most, and only a higher one for 25. It found one for 1 of the 2 that had none.", "In 14 random cases with no spin in the narrower cells, VASP's r²SCAN+rVV10 gave the saddles' heights over their two ends within 0.008 eV of this program's on average (1.0% of their mean size), and 0.04 eV at worst."], "outcome": "On the lowest proposed path DFT couldn't converge this step's saddle, so the barrier is only an estimate, which may be too high or too low. The top is no stationary point: DFT relaxed it with its reacting coordinates held where PET-MAD's path was highest, and with springs on any other bond within the adsorbate that was about to part. ", "top_above_the_reactants_eV": {"clean": {"rev-vdW-DF2": 0.06, "r²SCAN+rVV10": 0.05, "optB88-vdW": 0.08, "RPBE": 0.06}}, "top_above_the_free_molecule_eV": {"clean": {"rev-vdW-DF2": -1.72, "r²SCAN+rVV10": -2.04, "optB88-vdW": -1.64, "RPBE": -1.01}}, "top_above_the_products_eV": {"clean": {"rev-vdW-DF2": 0.17, "r²SCAN+rVV10": 0.19, "optB88-vdW": 0.15, "RPBE": 0.17}}, "reaction_energy_eV": {"covered": {"rev-vdW-DF2": -0.07, "r²SCAN+rVV10": -0.09, "optB88-vdW": -0.01, "RPBE": -0.74, "range": "0.73 eV, 321% of their mean size (0.08 eV without RPBE)", "signs": "too near zero to tell"}, "clean": {"rev-vdW-DF2": -0.1, "r²SCAN+rVV10": -0.14, "optB88-vdW": -0.07, "RPBE": -0.11}}, "in_rev-vdW-DF2": {"apart": {"AlH(CH3)2*": "Al to 1 Al and 1 Ni; H to 1 Ni; Al to a spectator's O", "Al(CH3)2*": "Al to 2 Al and 1 Ni; Al to a spectator's O", "H*": "H to 2 Ni"}, "at_the_top": {"bonds_to_the_slab_Å": {"Al1–Ni(s)": [2.73], "H10–Ni(s)": [1.57], "H10–Al(s)": [2.01]}, "own_bonds_Å": {"Al1–C2": 2.03, "Al1–C6": 2.0}, "bader_charge_e": 0.26, "bader_charges_e": {"Al1": 2.29, "C2": -0.63, "C6": -0.68}, "work_function_eV": {"the_layer_alone": 2.76, "with_it": 3.2}, "wavenumbers_cm-1": "119 144 162 181 204 217 240 250 280 364 520 560 615 648 660 671 688 1165 1188 1398 1411 1419 1443 1535 2892 2909 2973 3013 3015 3039", "to_the_nearest_spectators_Å": ["Al1–O(l) 2.02", "Al1–O(l) 2.23", "H5–H(l) 2.09"]}}, "notes": ["AlH(CH3)2* is bound differently on the clean face (Al to 2 Al and 2 Ni; H to 1 Ni), so the two faces' values are of unlike states.", "Some of the clean face's values are from a cell of another width.", "Where a top lies below the reactants or the products, the barrier is only the rise to the higher of those."], "doubts": ["The barrier to getting through the layer from the gas has no estimate here, and may be what limits this step.", "Some of these results are doubtful; see the notes after them."], "notes_on_the_results": {"doubts": ["In rev-vdW-DF2 1 of 4 starts of AlH(CH3)2* didn't stay as they were. The lowest of those became Al(CH3)2* + H*, 0.17 eV below the given state, which may be short-lived.", "Another path has a saddle in rev-vdW-DF2, at +0.85 eV from this top."]}, "run_times": ["a search for a fragment's layers with the learned potential PET-MAD (283 atoms): 6,608 s on 16 vCPUs (AMD EPYC).", "anneals by molecular dynamics, and relaxations with a learned potential, and not DFT (188 atoms): 114 s on one shared H100.", "relaxations with a learned potential, and not DFT (188 atoms): 2 s on one shared H100.", "rev-vdW-DF2 relaxation of a slab in our DFT code, 4 runs (188 atoms): 220 to 413 s each on 16 vCPUs (AMD EPYC).", "rev-vdW-DF2 single point on a slab in our DFT code, with a search for lower electronic states, 3 runs (188 to 198 atoms): 56 to 649 s each on 16 vCPUs (AMD EPYC).", "a search for a fragment's poses with the learned potential PET-MAD (122 atoms): 1,419 s on 16 vCPUs (AMD EPYC).", "a search for a step's saddles with the learned potential PET-MAD, 2 runs (122 to 198 atoms): 492 to 3,304 s each on 16 vCPUs (AMD EPYC, Intel Xeon).", "a search for a fragment's poses among spectators with the learned potential PET-MAD (198 atoms): 3,500 s on 16 vCPUs (Intel Xeon).", "rev-vdW-DF2 search for a saddle and its ends in our DFT code, with the learned potential PET-MAD choosing the steps (198 atoms): 5,212 s on 16 vCPUs (Intel Xeon).", "r²SCAN+rVV10 single point on a slab in our DFT code, with a search for lower electronic states, 2 runs (188 to 198 atoms): 303 to 586 s each on 16 vCPUs (AMD EPYC).", "optB88-vdW single point on a slab in our DFT code, with a search for lower electronic states, 2 runs (188 to 198 atoms): 96 to 192 s each on 16 vCPUs (AMD EPYC, Intel Xeon).", "RPBE single point on a slab in our DFT code, with a search for lower electronic states, 2 runs (188 to 198 atoms): 74 to 77 s each on 16 vCPUs (AMD EPYC).", "rev-vdW-DF2 force constants of an adsorbate by finite differences in our DFT code, 2 runs (198 atoms): 1,330 to 2,170 s each on 16 vCPUs (Intel Xeon)."]}